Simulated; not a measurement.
{"formula": "Ba(OH)Br·2H2O", "space_group": "P4/nmm", "property": "phonon spectrum", "method": {"name": "harmonic phonons by finite displacements in r²SCAN+rVV10", "program": "The DFT code for the forces and phonopy 4.13 for the interpolation, with our own scripts for the force constants and sums", "known_error": "In our tests of r²SCAN on insulators without moments, the highest optical frequency at Γ, without any longitudinal shift, was typically 1.3% from the measured one (91 crystals) and the entropy at 298 K 1.2% (62), with nine in ten within about 6 and 4%, but one soft polar mode was 30% too low."}, "notes": ["The force constants are from frozen waves at 8 distinct wavevectors, on a superlattice that is at least 12 Å across.", "The LO–TO splitting is from Born charges and ε∞ found by perturbation theory with r²SCAN.", "The sums over the modes are given whether or not the crystal survives to each temperature, and leave out anharmonicity and thermal expansion.", "An instability between the calculated wavevectors could be missed, as could a weak one to a uniform strain.", "The Debye temperature is that of a Debye spectrum with the same mean frequency, and can lie far from the usual one, which rests on the sound waves.", "The dispersion's lines are in the reciprocal axes of the conventional cell, and run from Γ up to the wave that doubles the primitive cell. A point with * is interpolated, which is least sure for the lowest branches, and can make a real mode imaginary. At ζ = 0 the longitudinal modes have their shift for that direction.", "The remaining notes are on the crystal's structure and ground state.", "The gap in r²SCAN+rVV10 is typically 20 to 30% too narrow, by our tests."], "caution": "Some of these results are doubtful; see the notes after them.", "values": {"has_imaginary_modes": false, "highest_frequency_cm-1": 3839, "optical_frequencies_at_gamma_cm-1": [35, 35, 78, 92, 92, 106, 106, 106, 106, 106, 114, 128, 128, 171, 193, 193, 202, 202, 213, 254, 256, 291, 291, 300, 300, 391, 393, 402, 402, 444, 444, 888, 888, 889, 891, 964, 964, 1006, 1006, 1046, 1046, 1160, 1175, 1591, 1627, 1704, 1716, 2767, 2767, 2767, 2767, 2846, 2848, 3114, 3120, 3838, 3839], "frequencies_at_zone_boundary_cm-1": {"Z": [15, 15, 31, 31, 37, 61, 94, 94, 102, 102, 106, 108, 108, 128, 128, 129, 193, 193, 202, 202, 206, 214, 254, 256, 291, 291, 300, 300, 391, 394, 402, 402, 444, 444, 888, 888, 889, 891, 964, 964, 1006, 1006, 1046, 1046, 1160, 1175, 1591, 1627, 1709, 1716, 2766, 2766, 2767, 2767, 2846, 2848, 3120, 3175, 3839, 3839], "R": [58, 58, 68, 68, 83, 83, 87, 87, 103, 103, 114, 114, 120, 120, 153, 153, 169, 169, 201, 201, 218, 218, 272, 272, 291, 291, 351, 351, 378, 378, 426, 426, 553, 553, 878, 878, 917, 917, 923, 923, 1018, 1018, 1051, 1051, 1158, 1158, 1643, 1643, 1684, 1684, 2766, 2766, 2841, 2841, 2877, 2877, 3109, 3109, 3837, 3837], "X": [58, 58, 68, 68, 84, 84, 87, 87, 101, 101, 115, 115, 120, 120, 154, 154, 167, 167, 201, 201, 218, 218, 272, 272, 291, 291, 351, 351, 378, 378, 426, 426, 553, 553, 878, 878, 918, 918, 923, 923, 1018, 1018, 1051, 1051, 1158, 1158, 1643, 1643, 1684, 1684, 2766, 2766, 2841, 2841, 2877, 2877, 3109, 3109, 3837, 3837], "M": [71, 71, 75, 75, 84, 84, 92, 92, 101, 101, 105, 105, 141, 141, 154, 154, 160, 160, 174, 174, 212, 212, 258, 258, 342, 342, 343, 343, 407, 407, 508, 508, 559, 559, 824, 824, 868, 868, 994, 994, 1040, 1040, 1044, 1044, 1148, 1148, 1639, 1639, 1693, 1693, 2784, 2784, 2859, 2859, 2866, 2866, 3130, 3130, 3837, 3837], "A": [71, 71, 74, 74, 84, 84, 94, 94, 103, 103, 103, 103, 142, 142, 154, 154, 160, 160, 174, 174, 212, 212, 258, 258, 342, 342, 343, 343, 407, 407, 508, 508, 559, 559, 824, 824, 868, 868, 994, 994, 1040, 1040, 1044, 1044, 1148, 1148, 1639, 1639, 1693, 1693, 2784, 2784, 2859, 2859, 2866, 2866, 3130, 3130, 3837, 3837]}, "dispersion_cm-1": {"(ζ, 0, 0)": {"ζ = 0": [0, 0, 0, 35, 35, 78, 92, 94, 106, 106, 106, 107, 114, 127, 128, 128, 171, 193, 202, 202, 203, 213, 254, 256, 291, 291, 300, 322, 391, 393, 402, 431, 444, 444, 888, 889, 891, 937, 964, 964, 1006, 1006, 1046, 1047, 1160, 1175, 1591, 1627, 1704, 1716, 2767, 2767, 2767, 2846, 2848, 2868, 3114, 3120, 3838, 3839], "ζ = 1/4*": [28, 42, 50, 55, 73, 81, 91, 94, 98, 101, 110, 114, 116, 129, 147, 155, 160, 179, 195, 202, 209, 216, 256, 260, 291, 297, 333, 352, 369, 374, 409, 439, 495, 508, 881, 885, 900, 937, 939, 952, 1010, 1023, 1031, 1053, 1160, 1167, 1606, 1646, 1685, 1708, 2766, 2769, 2816, 2848, 2853, 2877, 3100, 3121, 3837, 3838], "ζ = 1/2": [58, 58, 68, 68, 84, 84, 87, 87, 101, 101, 115, 115, 120, 120, 154, 154, 167, 167, 201, 201, 218, 218, 272, 272, 291, 291, 351, 351, 378, 378, 426, 426, 553, 553, 878, 878, 918, 918, 923, 923, 1018, 1018, 1051, 1051, 1158, 1158, 1643, 1643, 1684, 1684, 2766, 2766, 2841, 2841, 2877, 2877, 3109, 3109, 3837, 3837]}, "(ζ, ζ, 0)": {"ζ = 0": [0, 0, 0, 35, 35, 78, 92, 94, 106, 106, 106, 107, 114, 127, 128, 128, 171, 193, 202, 202, 203, 213, 254, 256, 291, 291, 300, 322, 391, 393, 402, 431, 444, 444, 888, 889, 891, 937, 964, 964, 1006, 1006, 1046, 1047, 1160, 1175, 1591, 1627, 1704, 1716, 2767, 2767, 2767, 2846, 2848, 2868, 3114, 3120, 3838, 3839], "ζ = 1/4": [45, 54, 64, 66, 78, 88, 92, 92, 93, 105, 110, 112, 127, 142, 154, 156, 167, 174, 177, 183, 230, 232, 236, 237, 317, 326, 349, 349, 366, 366, 447, 495, 503, 516, 861, 873, 885, 906, 961, 974, 1023, 1029, 1036, 1044, 1157, 1161, 1615, 1661, 1671, 1705, 2774, 2776, 2837, 2854, 2855, 2875, 3103, 3126, 3837, 3838], "ζ = 1/2": [71, 71, 75, 75, 84, 84, 92, 92, 101, 101, 105, 105, 141, 141, 154, 154, 160, 160, 174, 174, 212, 212, 258, 258, 342, 342, 343, 343, 407, 407, 508, 508, 559, 559, 824, 824, 868, 868, 994, 994, 1040, 1040, 1044, 1044, 1148, 1148, 1639, 1639, 1693, 1693, 2784, 2784, 2859, 2859, 2866, 2866, 3130, 3130, 3837, 3837]}, "(0, 0, ζ)": {"ζ = 0": [0, 0, 0, 35, 35, 78, 92, 92, 106, 106, 106, 106, 107, 124, 128, 128, 193, 193, 202, 202, 207, 213, 254, 256, 291, 291, 300, 300, 391, 394, 402, 402, 444, 444, 888, 888, 889, 891, 964, 964, 1006, 1006, 1046, 1046, 1160, 1175, 1591, 1627, 1710, 1716, 2767, 2767, 2767, 2767, 2846, 2848, 3120, 3176, 3839, 3839], "ζ = 1/4*": [10, 10, 23, 33, 33, 71, 93, 93, 104, 104, 106, 107, 107, 127, 128, 128, 193, 193, 202, 202, 206, 214, 254, 256, 291, 291, 300, 300, 391, 394, 402, 402, 444, 444, 888, 888, 889, 891, 964, 964, 1006, 1006, 1046, 1046, 1160, 1175, 1591, 1627, 1709, 1716, 2767, 2767, 2767, 2767, 2846, 2848, 3120, 3176, 3839, 3839], "ζ = 1/2": [15, 15, 31, 31, 37, 61, 94, 94, 102, 102, 106, 108, 108, 128, 128, 129, 193, 193, 202, 202, 206, 214, 254, 256, 291, 291, 300, 300, 391, 394, 402, 402, 444, 444, 888, 888, 889, 891, 964, 964, 1006, 1006, 1046, 1046, 1160, 1175, 1591, 1627, 1709, 1716, 2766, 2766, 2767, 2767, 2846, 2848, 3120, 3175, 3839, 3839]}}, "density_of_states": {"bin_width_cm-1": 200, "percent_of_modes": [33, 17, 7, 0, 10, 10, 0, 0, 6, 0, 0, 0, 0, 4, 6, 3, 0, 0, 0, 3]}, "mean_frequency_cm-1": 944, "mean_frequency_by_element_cm-1": {"Ba": 92, "O": 377, "H": 1625, "Br": 92}, "debye_temperature_of_the_mean_frequency_K": 1811, "widest_gap_cm-1": 1049, "branch_groups": [{"branches": 24, "range_cm-1": [0, 272], "kinetic_energy_percent": {"O": 45, "Br": 25, "Ba": 25}}, {"branches": 10, "range_cm-1": [290, 559], "kinetic_energy_percent": {"O": 59, "H": 41}}, {"branches": 6, "range_cm-1": [824, 994], "kinetic_energy_percent": {"H": 96}}, {"branches": 4, "range_cm-1": [1006, 1056], "kinetic_energy_percent": {"H": 97}}, {"branches": 2, "range_cm-1": [1148, 1175], "kinetic_energy_percent": {"H": 99}}, {"branches": 4, "range_cm-1": [1591, 1716], "kinetic_energy_percent": {"H": 95}}, {"branches": 6, "range_cm-1": [2765, 2880], "kinetic_energy_percent": {"H": 93}}, {"branches": 2, "range_cm-1": [3099, 3176], "kinetic_energy_percent": {"H": 94}}, {"branches": 2, "range_cm-1": [3837, 3839], "kinetic_energy_percent": {"H": 94}}], "zero_point_energy_meV_per_atom": 175.6, "vibrational_free_energy_meV_per_atom": {"50 K": 175, "100 K": 173, "200 K": 163, "298 K": 147, "600 K": 72, "1000 K": -69}, "vibrational_entropy_J_per_K_mol_atoms": {"50 K": 2.2, "100 K": 6.3, "200 K": 13.0, "298 K": 18.1, "600 K": 29.0, "1000 K": 38.7}, "isochoric_heat_capacity_J_per_K_mol_atoms": {"50 K": 4.0, "100 K": 7.8, "200 K": 11.5, "298 K": 13.7, "600 K": 17.6, "1000 K": 20.3}, "isochoric_specific_heat_at_298_K_J_per_g_K": 0.506, "mean_on_site_force_constant_N_per_m": {"Ba": 90, "O": 435, "H": 225, "Br": 43}, "rms_displacement_along_one_axis_at_298_K_Å": {"Ba": 0.114, "O": 0.136, "H": 0.188, "Br": 0.128}, "rms_displacement_along_one_axis_at_0_K_Å": {"Ba": 0.041, "O": 0.072, "H": 0.139, "Br": 0.05}, "rms_displacement_by_axis_at_298_K_Å": {"Ba": {"c": 0.127, "perpendicular to c": 0.108}, "O": {"c": 0.146, "perpendicular to c": 0.131}, "H": {"c": 0.175, "perpendicular to c": 0.194}, "Br": {"c": 0.134, "perpendicular to c": 0.124}}}, "structure": {"origin_choice": 2, "cell": {"a": 4.551, "c": 11.561}, "sites": [["Ba", "2c", 0.25, 0.25, 0.1933], ["O", "2c", 0.25, 0.25, 0.5614], ["O", "4f", 0.75, 0.25, 0.331], ["H", "2c", 0.25, 0.25, 0.4783], ["H", "8i", 0.25, 0.5707, 0.6178], ["Br", "2c", 0.25, 0.25, 0.9015]], "relaxed_in": "r²SCAN+rVV10", "starting_structure": "a measured one, of the deuterated compound, from the Crystallography Open Database"}, "ground_state": {"method": "r²SCAN+rVV10", "program": "dft", "energy_above_hull_meV_per_atom": 0, "magnetic_order": "none"}, "notes_on_the_results": {"notes": ["The optical frequencies at Γ are without the shift of the longitudinal modes, which takes none above the highest.", "The zone's boundary is listed only where a wave doubles the cell. The softest mode there has 54% of its kinetic energy on Ba, 32% on Br and 13% on O, and moves the atoms mostly perpendicular to c.", "The displacements are rough, since they rest on long waves that slide layers, chains or molecules past one another."]}, "run_times": {"this_property": ["r²SCAN+rVV10 single point (20 atoms, 64 k-points): 11 s on 4 vCPUs (AMD EPYC).", "r²SCAN+rVV10 single point, 69 runs: from 6 s (20 atoms, 64 k-points) to 40 s (80 atoms, 16 k-points) on 16 vCPUs, summing to 18 min.", "r²SCAN DFPT permittivity and Born charges with their ground state (20 atoms, 36 k-points, further k-points of its own for the field's response): 12 s on 16 vCPUs (AMD EPYC).", "phonopy, phonon spectrum and thermal properties from given force constants (20 atoms): 3 s on 4 vCPUs (AMD EPYC).", "phonopy, phonon density of states from given force constants (20 atoms): 2 s on 4 vCPUs (AMD EPYC).", "phonopy, phonon dispersion from given force constants (20 atoms): 2 s on 4 vCPUs (AMD EPYC).", "Together these used 4.8 vCPU-hours."]}}